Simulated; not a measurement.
{"formula": "Y3MgAg", "space_group": "Cmcm", "property": "orbital make-up of the electronic states", "method": {"name": "r²SCAN, with Löwdin's projections of the states", "program": "our DFT code", "known_error": "In our tests on 61 crystals, our DFT code and VASP agreed within 0.05 eV on a centre and 1 point on a share nine times in ten, but another choice of orbitals often changes a share by 10 to 60% of itself, and typically moves a centre by 0.1 eV, or by 0.3 for an early metal's d and 0.7 for a metal's p."}, "notes": ["Our DFT code projects the states on free atoms' orbitals, made orthogonal by Löwdin's method, and our own script averages over energy, so counts and shares are approximate.", "A shell's centre is the mean energy of the middle 80% of its filled states, over all its element's atoms, and its marks are the means around their 10% and 90% points. Its count includes its share of the bonds, so a formally empty shell has one too.", "Energies are from the Fermi level, and states are counted down to −12 eV, or −17 for Y 4d. A shell may have gaps between its marks, so its centre is a mean and needn't be a level. Weight in a distant band can pull a mark far out, and the centre too.", "Densities of states are of both spins, and are converged to about 5%, except beside narrow peaks and in dips. Those at the Fermi level are averaged over about 0.1 eV, so beside a steep edge they take in its tail.", "The rest of the states lies in shells that aren't named, such as most elements' outer s, or in no orbital, as between the atoms. Most metals' empty p shells aren't projected on, so their neighbours' counts and shares take in part of that weight.", "The d shell of Y is wide enough to take in part of the neighbours' states, so its weight in the filled states and at the Fermi level can be too high.", "The remaining notes are on the crystal's structure and ground state.", "r²SCAN can give a metal moments that are too large, or that the real one lacks, and can choose the wrong order."], "caution": "The crystal's structure or ground state is in some doubt; see the notes after the results.", "values": {"filled_shells": {"Y 4d": {"electrons_per_atom": 2.2, "centre_eV": -1.2, "lower_mark_eV": -3.4, "upper_mark_eV": -0.2}, "Ag 4d": {"electrons_per_atom": 9.7, "centre_eV": -4.9, "lower_mark_eV": -5.0, "upper_mark_eV": -4.7}}, "states_at_the_fermi_level_per_eV_per_atom": 0.9, "mean_states_per_eV_per_atom_in_ranges_from_the_fermi_level": {"−1.5 to 0 eV": 0.83, "−0.3 to 0 eV": 0.89, "0 to 0.3 eV": 0.95, "0 to 1.5 eV": 0.9}, "shares_at_the_fermi_level_percent": {"Y 4d": 73, "Ag 4d": 2, "the rest": 25}, "states_at_the_fermi_level_per_eV_per_atom_of_its_element": {"Y 4d": 1.1, "Ag 4d": 0.083}}, "structure": {"cell": {"a": 5.219, "b": 20.123, "c": 5.203}, "sites": [["Y", "4c", 0, 0.0601, 0.25], ["Y", "4c", 0, 0.2494, 0.25], ["Y", "4c", 0, 0.4365, 0.25], ["Mg", "4c", 0, 0.8453, 0.25], ["Ag", "4c", 0, 0.6601, 0.25]], "relaxed_in": "r²SCAN", "starting_structure": "a calculated one from the Alexandria database"}, "ground_state": {"method": "r²SCAN", "program": "our DFT code", "energy_above_hull_meV_per_atom": 59, "magnetic_order": "ferromagnetic", "kind_of_order_is_decided_in_this_method": false}, "notes_on_the_results": {"notes": ["Within 1.5 eV of the Fermi level the density of states, per eV and atom and averaged over about 0.1 eV, is highest (1.15) at +0.35 eV. Within 1.5 eV of the Fermi level it is lowest (0.45) at the lower end of that range.", "The remaining notes are on the crystal's structure and ground state.", "The magnetic order is undecided, since the lowest states are too close to rank with confidence."]}, "run_times": {"this_property": ["Our DFT code, r²SCAN single point with density of states (10 atoms, 7×7×7 k-mesh, 13×13×13 k-mesh for the density of states, spin-polarised): 92 s on 16 vCPUs (AMD EPYC)."]}}